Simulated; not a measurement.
{"formula": "C14H32N6", "space_group": "P-1", "property": "effective masses", "method": {"name": "r²SCAN+rVV10 without spin–orbit coupling or phonons, as the bare bands' conductivity masses, averaged over each edge's carriers at 300 K", "program": "The DFT code and BoltzTraP2 26.3.1"}, "notes": ["A carrier's mass is the harmonic mean over directions.", "The distance to the next band is the least at one k-point, among the states within 0.1 eV of the edge.", "Coordinates of k are in the reciprocal axes of the conventional cell.", "The remaining notes are on the crystal's structure and ground state.", "In a crystal of molecules, the gap in r²SCAN+rVV10 was typically 35 to 45% narrower than by G₀W₀ in our tests."], "caution": "Some of these results are doubtful; see the notes after them.", "values": {"electron_mass_mₑ": 1.7, "electron_masses_by_direction_mₑ": {"at 10° from b": 0.89, "at 9° from the normal to the bc plane": 2.2, "at 6° from the normal to the ab plane": 4.3}, "electron_density_of_states_mass_mₑ": 1.7, "effective_density_of_conduction_states_at_300_K_per_cm3": 5.8e+19, "conduction_bottom_at": "zone-boundary point k = (0, 0.5, −0.5)", "distance_to_the_next_conduction_band_eV": 0.34, "hole_mass_mₑ": 3.5, "hole_masses_by_direction_mₑ": {"at 10° from a": 1.8, "at 10° from [111]": 4.2, "at 24° from [01−1]": 24}, "hole_density_of_states_mass_mₑ": 5.8, "effective_density_of_valence_states_at_300_K_per_cm3": 3.5e+20, "valence_top_at": "near k = (0.53, −0.19, 0.25)", "distance_to_the_next_valence_band_eV": 0.0}, "structure": {"cell": {"a": 6.14, "b": 6.347, "c": 10.465, "alpha": 98.66, "beta": 92.85, "gamma": 109.96}, "sites": [["C", "2i", 0.0273, 0.4737, 0.0665], ["C", "2i", 0.0383, 0.8054, 0.3427], ["C", "2i", 0.1775, 0.6599, 0.2898], ["C", "2i", 0.3521, 0.1814, 0.4091], ["C", "2i", 0.4047, 0.0402, 0.8444], ["C", "2i", 0.4364, 0.7105, 0.1192], ["C", "2i", 0.423, 0.7586, 0.6564], ["H", "2i", 0.0246, 0.804, 0.4465], ["H", "2i", 0.0822, 0.3233, 0.0524], ["H", "2i", 0.0958, 0.4829, 0.305], ["H", "2i", 0.1318, 0.5752, 0.8851], ["H", "2i", 0.1403, 0.267, 0.7058], ["H", "2i", 0.1683, 0.0374, 0.2294], ["H", "2i", 0.1767, 0.9093, 0.6806], ["H", "2i", 0.2423, 0.0243, 0.8888], ["H", "2i", 0.2847, 0.6376, 0.5837], ["H", "2i", 0.3523, 0.7289, 0.3421], ["H", "2i", 0.3361, 0.3437, 0.4518], ["H", "2i", 0.3687, 0.0958, 0.4903], ["H", "2i", 0.4307, 0.6612, 0.0141], ["H", "2i", 0.4412, 0.6634, 0.734], ["H", "2i", 0.4875, 0.9395, 0.8918], ["H", "2i", 0.5155, 0.6032, 0.1642], ["N", "2i", 0.1373, 0.0421, 0.3243], ["N", "2i", 0.1994, 0.6685, 0.1514], ["N", "2i", 0.3506, 0.9481, 0.7057]], "relaxed_in": "r²SCAN+rVV10", "starting_structure": "a measured one from the Crystallography Open Database"}, "ground_state": {"method": "r²SCAN+rVV10", "program": "dft", "energy_above_hull_meV_per_atom": 149, "magnetic_order": "none"}, "notes_on_the_results": {"notes": ["The remaining notes are on the crystal's structure and ground state.", "Its volume ends 6% smaller than in the measured structure from which it began. The calculation leaves out thermal and zero-point expansion."], "on_the_method": {"known_error": "We have no test on crystals of molecules or on bands as narrow as its holes', whose masses depend strongly on the functional, and whose real carriers often hop as small polarons."}}, "run_times": {"this_property": ["r²SCAN+rVV10 single point with band energies, 6 runs (52 atoms, 24 k-points): from 5 s (bands at 1 k-point) to 20 s (bands at 320 k-points) on 16 vCPUs (AMD EPYC), summing to 75 s.", "BoltzTraP2, band interpolation and Boltzmann transport (52 atoms, 5 bands, 584 irreducible k-points): 5 s on 4 vCPUs (AMD EPYC).", "Together these used 20 vCPU-minutes."]}}